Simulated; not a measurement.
{"material": "amorphous Sc₀.₆La₀.₄O₁.₅ on monolayer MoS₂", "family": "amorphous insulators on monolayer channels", "design": {"channel": "MoS2", "host": "Sc", "guest": "La", "share": 0.4, "nitrogen": 0}, "what": "one periodic stack of amorphous Sc₀.₆La₀.₄O₁.₅ and monolayer MoS₂, with two interfaces", "formula": "La18Mo12Sc26H8O70S24", "method": "A stack is periodic, with one perfect trigonal prismatic sheet of 12 formula units between the two faces of a film of the insulator. The film was melted and quenched alone by the learned potential PET-MAD, with every mass set to 25 u, and four hydrogens on each face, which extra anions balance (two H₂O in an oxide). Restraints kept it within 21 Å, the anions apart, and each hydrogen on an anion near its face. That potential, with D3's dispersion, laid the sheet on the film and set the stack's height. Then r²SCAN+rVV10 relaxed its atoms for up to about eight steps at Γ, and r²SCAN at one other k-point lined up the sheet and the film's middle by the potentials at their atoms. The insulator's edges are medians over 6 cells of the glass alone, which PET-MAD quenched and r²SCAN relaxed. They are from PBE0 with 1/ε∞ of exact exchange, in one snapshot of PET-MAD's zero-point and 300 K vibrations. The sheet is cut from the 2H crystal, as r²SCAN+rVV10 relaxes that. Its edges are the free sheet's in HSE06, each moved as spin–orbit coupling moves r²SCAN's. The code is our DFT code, but for the crystal, the spin–orbit shifts and the glass's ε∞, which are VASP's.", "check_against_measurements": {"summary": "This method failed its check, against 20 barriers for holes by photoemission on MoS₂ and WS₂ of one or more layers. A change of insulator was 1.31 eV off (root mean square), where 0.5 was allowed and predicting no change gives 1.28. The values were 1.0 eV off, and the worst, one each of TiO₂ and ZnO, 2.5 eV. Three changes of channel on silica were 0.95 eV off, against 0.57. Six conduction edges by internal photoemission were from 0.4 eV too low to 1.4 eV too high. These figures are from before hydrogen was tethered to the anions in the melt. The channel's gap, which the barrier for electrons subtracts, is unchecked, as are the density, the permittivity and the bonds.", "properties": {}}, "caveats": ["The barriers rest on the dipoles of the film's faces, which the potential and the assumed amount of hydrogen set, and the standard errors leave that out. The potential feels no long-range field, and nothing keeps a film unpolarised. So a stack's barriers are for the film's middle, between faces whose own can differ by 2 eV. An insulator that is grown on a sheet may meet it quite differently, and its screening of the sheet's gap isn't included.", "A stack has a gap if r²SCAN gives it over 0.3 eV at its one k-point. The others are averaged in, and the mean is unsound if they are the majority.", "By our own rule, a cell is partly crystallised if its cations' strongest Bragg peak is over half a perfect crystal's. Glassy ones have 0.15 to 0.4 of it, and some lie between.", "The hybrid's gaps of these glasses can miss those of real films by about 2 eV either way. Silica's is 9.9 eV against a measured 8.9 (Afanas'ev and Stesmans, 2000).", "The quick quench leaves defects in some films, such as molecules of water, or silicon with under four anions."], "this_stack": {"electron_barrier_ev": 3.841, "hole_barrier_ev": -0.31, "r2scan_gap_at_one_k_point_ev": 1.032}, "mean_of_all_stacks": {"electron_barrier_ev": 3.569, "hole_barrier_ev": -0.037, "percent_with_a_gap": 100.0}, "partly_crystallised": false, "strongest_bragg_peak_of_the_cations": 0.308, "closest_pair_across_without_hydrogen": {"atoms": "S–O", "angstrom": 2.67}, "hydrogens_on_no_anion": 0, "oxygens_with_two_or_more_hydrogens": 0, "quench_ps": 14.7, "structure_from_learned_potential": {"lattice_angstrom": [[11.0, 0.0, 0.0], [-5.5, 9.526, 0.0], [0.0, 0.0, 23.994]], "sites_fractional": [["Mo", 0.1409, 0.6533, 0.0582], ["S", 0.807, 0.3178, 0.9923], ["S", 0.8079, 0.318, 0.1225], ["Mo", 0.3056, 0.9832, 0.0578], ["S", 0.9742, 0.652, 0.9929], ["S", 0.9742, 0.6526, 0.1224], ["Mo", 0.1392, 0.1501, 0.0588], ["S", 0.8065, 0.8169, 0.9932], ["S", 0.8062, 0.8165, 0.1236], ["Mo", 0.3077, 0.4864, 0.0588], ["S", 0.9733, 0.1502, 0.9938], ["S", 0.972, 0.1507, 0.122], ["Mo", 0.4735, 0.8172, 0.0587], ["S", 0.1411, 0.4872, 0.9939], ["S", 0.1387, 0.4856, 0.1228], ["Mo", 0.4744, 0.3183, 0.0586], ["S", 0.137, 0.9829, 0.9942], ["S", 0.1396, 0.9838, 0.1238], ["Mo", 0.6408, 0.652, 0.0584], ["S", 0.3068, 0.3185, 0.9944], ["S", 0.3072, 0.3183, 0.1229], ["Mo", 0.8062, 0.982, 0.0586], ["S", 0.4741, 0.6514, 0.9939], ["S", 0.4747, 0.6518, 0.1239], ["Mo", 0.6419, 0.1505, 0.0585], ["S", 0.3083, 0.8182, 0.9929], ["S", 0.3072, 0.8189, 0.123], ["Mo", 0.8082, 0.4847, 0.0579], ["S", 0.4766, 0.1524, 0.9948], ["S", 0.472, 0.1493, 0.122], ["Mo", 0.9717, 0.8171, 0.0585], ["S", 0.6406, 0.4851, 0.9934], ["S", 0.6413, 0.4847, 0.1231], ["Mo", 0.9733, 0.3183, 0.0576], ["S", 0.641, 0.9818, 0.9946], ["S", 0.6399, 0.9841, 0.1236], ["O", 0.5462, 0.4225, 0.2943], ["La", 0.3213, 0.9282, 0.839], ["Sc", 0.9234, 0.6714, 0.5962], ["Sc", 0.7496, 0.7643, 0.7024], ["O", 0.0479, 0.4287, 0.3356], ["O", 0.8622, 0.7233, 0.5284], ["O", 0.4929, 0.8216, 0.5924], ["Sc", 0.5234, 0.5852, 0.7975], ["O", 0.7062, 0.6901, 0.4094], ["O", 0.7764, 0.9522, 0.5125], ["O", 0.8971, 0.4911, 0.2425], ["La", 0.2086, 0.9725, 0.4689], ["O", 0.6928, 0.116, 0.599], ["La", 0.5616, 0.9862, 0.5173], ["O", 0.915, 0.4863, 0.5856], ["O", 0.3056, 0.2132, 0.5152], ["O", 0.5087, 0.7478, 0.4779], ["La", 0.7465, 0.6219, 0.3142], ["Sc", 0.7451, 0.3107, 0.5613], ["O", 0.2854, 0.4671, 0.4692], ["O", 0.5557, 0.6681, 0.285], ["O", 0.5785, 0.78, 0.7167], ["O", 0.8658, 0.2678, 0.5117], ["La", 0.5769, 0.2982, 0.8685], ["O", 0.2143, 0.657, 0.5432], ["Sc", 0.1731, 0.4041, 0.3973], ["O", 0.748, 0.6338, 0.6354], ["O", 0.2077, 0.2419, 0.7322], ["Sc", 0.9941, 0.1922, 0.3219], ["O", 0.7097, 0.7567, 0.8213], ["O", 0.9668, 0.2395, 0.665], ["O", 0.142, 0.9652, 0.7948], ["Sc", 0.8444, 0.2667, 0.7151], ["O", 0.9073, 0.2496, 0.7918], ["O", 0.7337, 0.4097, 0.4834], ["O", 0.61, 0.0958, 0.8772], ["O", 0.3923, 0.4648, 0.6168], ["Sc", 0.3789, 0.7361, 0.7427], ["O", 0.4587, 0.4104, 0.8412], ["La", 0.1156, 0.0233, 0.6964], ["O", 0.0984, 0.7904, 0.6428], ["Sc", 0.3006, 0.6703, 0.4675], ["O", 0.5309, 0.5098, 0.5108], ["O", 0.2327, 0.3044, 0.3343], ["Sc", 0.0612, 0.4618, 0.2556], ["O", 0.0787, 0.5129, 0.4446], ["O", 0.337, 0.1837, 0.2563], ["O", 0.3495, 0.6127, 0.3806], ["O", 0.9571, 0.0242, 0.8597], ["La", 0.368, 0.4333, 0.2527], ["O", 0.3006, 0.8336, 0.4297], ["O", 0.6224, 0.5458, 0.7371], ["O", 0.8913, 0.9459, 0.7452], ["La", 0.1295, 0.9877, 0.2949], ["La", 0.0202, 0.4612, 0.8285], ["O", 0.2257, 0.6405, 0.6763], ["O", 0.0798, 0.2844, 0.2391], ["O", 0.6504, 0.0362, 0.4207], ["La", 0.8169, 0.3029, 0.4092], ["O", 0.2835, 0.0483, 0.3707], ["O", 0.15, 0.3731, 0.876], ["La", 0.6494, 0.7293, 0.5596], ["O", 0.3778, 0.1542, 0.6694], ["Sc", 0.3131, 0.3918, 0.5404], ["La", 0.7981, 0.9495, 0.4181], ["O", 0.7989, 0.4596, 0.833], ["Sc", 0.4955, 0.5727, 0.4344], ["O", 0.9856, 0.2092, 0.4065], ["Sc", 0.6253, 0.1199, 0.2858], ["O", 0.3369, 0.542, 0.7641], ["Sc", 0.4616, 0.0119, 0.3899], ["O", 0.9547, 0.484, 0.7335], ["O", 0.46, 0.1377, 0.7936], ["O", 0.6034, 0.2218, 0.2233], ["O", 0.3224, 0.9511, 0.5566], ["O", 0.4801, 0.3859, 0.4119], ["O", 0.4701, 0.1157, 0.4634], ["O", 0.6744, 0.0757, 0.7249], ["O", 0.473, 0.9255, 0.3127], ["La", 0.93, 0.1189, 0.5798], ["Sc", 0.5189, 0.3169, 0.4857], ["La", 0.2002, 0.4141, 0.676], ["O", 0.9139, 0.7127, 0.7432], ["Sc", 0.2923, 0.7885, 0.6122], ["Sc", 0.4278, 0.2632, 0.3465], ["Sc", 0.7804, 0.5044, 0.7554], ["O", 0.4716, 0.8521, 0.8105], ["O", 0.4134, 0.9122, 0.6865], ["La", 0.0862, 0.6691, 0.3677], ["O", 0.8111, 0.1778, 0.3112], ["Sc", 0.0478, 0.4594, 0.5298], ["O", 0.6796, 0.3228, 0.7069], ["Sc", 0.6155, 0.9394, 0.6574], ["La", 0.544, 0.4068, 0.6558], ["O", 0.5456, 0.2785, 0.5726], ["Sc", 0.4235, 0.7229, 0.3091], ["Sc", 0.8233, 0.6218, 0.4535], ["O", 0.015, 0.7831, 0.4296], ["O", 0.7737, 0.8979, 0.635], ["O", 0.1869, 0.7092, 0.7877], ["O", 0.8436, 0.5285, 0.3798], ["Sc", 0.3292, 0.1198, 0.5878], ["Sc", 0.9258, 0.8539, 0.8078], ["O", 0.0084, 0.7584, 0.2982], ["O", 0.3228, 0.1281, 0.8889], ["O", 0.5786, 0.2033, 0.3505], ["La", 0.2144, 0.2249, 0.8246], ["O", 0.2651, 0.5952, 0.2585], ["Sc", 0.5079, 0.1155, 0.7175], ["O", 0.1264, 0.3559, 0.5693], ["O", 0.1292, 0.0798, 0.604], ["O", 0.9396, 0.9924, 0.3285], ["La", 0.7156, 0.9864, 0.8084], ["Sc", 0.085, 0.6847, 0.7162], ["H", 0.675, 0.3199, 0.224], ["H", 0.4216, 0.1955, 0.2377], ["H", 0.0358, 0.2325, 0.2053], ["H", 0.9101, 0.5569, 0.2134], ["H", 0.9467, 0.0188, 0.8995], ["H", 0.2836, 0.1147, 0.9257], ["H", 0.6288, 0.0777, 0.9146], ["H", 0.2247, 0.4311, 0.9013]]}, "structure_after_r2scan": {"lattice_angstrom": [[11.0, 0.0, 0.0], [-5.5, 9.526, 0.0], [0.0, 0.0, 23.994]], "sites_fractional": [["Mo", 0.1116, 0.6272, 0.0625], ["S", 0.7787, 0.2938, 0.9972], ["S", 0.7804, 0.2937, 0.1277], ["Mo", 0.279, 0.9597, 0.0613], ["S", 0.9451, 0.6258, 0.9967], ["S", 0.9454, 0.6288, 0.127], ["Mo", 0.1126, 0.1265, 0.0617], ["S", 0.7773, 0.7922, 0.9963], ["S", 0.7786, 0.7917, 0.1272], ["Mo", 0.2784, 0.4601, 0.0622], ["S", 0.9448, 0.1259, 0.9969], ["S", 0.9443, 0.1248, 0.1258], ["Mo", 0.4445, 0.7923, 0.0629], ["S", 0.1119, 0.4612, 0.9972], ["S", 0.1112, 0.4605, 0.1275], ["Mo", 0.4459, 0.2919, 0.0623], ["S", 0.1119, 0.9596, 0.9964], ["S", 0.1119, 0.9595, 0.1268], ["Mo", 0.6119, 0.626, 0.0619], ["S", 0.2799, 0.2944, 0.9972], ["S", 0.2792, 0.2927, 0.1269], ["Mo", 0.7779, 0.9578, 0.0621], ["S", 0.4449, 0.6265, 0.9972], ["S", 0.4454, 0.6255, 0.1277], ["Mo", 0.6132, 0.1267, 0.0631], ["S", 0.2792, 0.7926, 0.9967], ["S", 0.2782, 0.7941, 0.1276], ["Mo", 0.7798, 0.4599, 0.0628], ["S", 0.4492, 0.1268, 0.9976], ["S", 0.4436, 0.1238, 0.1269], ["Mo", 0.9446, 0.7931, 0.0612], ["S", 0.6127, 0.4588, 0.9973], ["S", 0.6122, 0.4593, 0.1278], ["Mo", 0.9457, 0.294, 0.0618], ["S", 0.6111, 0.9581, 0.9983], ["S", 0.6124, 0.9593, 0.1283], ["O", 0.5586, 0.4203, 0.288], ["La", 0.3304, 0.9468, 0.8357], ["Sc", 0.9232, 0.6763, 0.5979], ["Sc", 0.7597, 0.7716, 0.7021], ["O", 0.0369, 0.4252, 0.339], ["O", 0.8639, 0.7252, 0.529], ["O", 0.501, 0.8286, 0.5924], ["Sc", 0.5379, 0.6087, 0.7995], ["O", 0.7103, 0.6928, 0.4084], ["O", 0.7799, 0.9551, 0.5152], ["O", 0.9067, 0.5003, 0.2334], ["La", 0.2291, 0.9781, 0.4652], ["O", 0.6995, 0.1251, 0.603], ["La", 0.5783, 0.9929, 0.5159], ["O", 0.9214, 0.4941, 0.5882], ["O", 0.3181, 0.2118, 0.5076], ["O", 0.5127, 0.7464, 0.4773], ["La", 0.7452, 0.6263, 0.3146], ["Sc", 0.7469, 0.3197, 0.566], ["O", 0.2875, 0.4647, 0.4673], ["O", 0.5432, 0.6576, 0.2836], ["O", 0.5861, 0.7835, 0.7201], ["O", 0.8634, 0.2708, 0.5146], ["La", 0.5926, 0.3158, 0.8644], ["O", 0.2194, 0.6647, 0.5427], ["Sc", 0.1694, 0.4037, 0.3973], ["O", 0.7459, 0.6302, 0.6377], ["O", 0.2578, 0.2791, 0.723], ["Sc", 0.9957, 0.1888, 0.3214], ["O", 0.727, 0.7783, 0.8239], ["O", 0.9824, 0.243, 0.6669], ["O", 0.1578, 0.9855, 0.7879], ["Sc", 0.8553, 0.2777, 0.7123], ["O", 0.922, 0.2629, 0.7888], ["O", 0.747, 0.4242, 0.4853], ["O", 0.6195, 0.1107, 0.8801], ["O", 0.4054, 0.4819, 0.6109], ["Sc", 0.3865, 0.7479, 0.7434], ["O", 0.4729, 0.4331, 0.8451], ["La", 0.1265, 0.049, 0.6908], ["O", 0.1049, 0.807, 0.6413], ["Sc", 0.3065, 0.6718, 0.4671], ["O", 0.5303, 0.5082, 0.5063], ["O", 0.2198, 0.2988, 0.3349], ["Sc", 0.034, 0.4299, 0.2576], ["O", 0.0806, 0.5167, 0.4459], ["O", 0.3346, 0.1786, 0.2576], ["O", 0.3457, 0.6103, 0.3788], ["O", 0.9886, 0.0498, 0.8564], ["La", 0.3582, 0.4225, 0.2566], ["O", 0.3171, 0.8382, 0.4265], ["O", 0.6317, 0.5541, 0.7421], ["O", 0.9015, 0.9594, 0.7435], ["La", 0.1337, 0.987, 0.3013], ["La", 0.0467, 0.4763, 0.8222], ["O", 0.2357, 0.6566, 0.6761], ["O", 0.0952, 0.2762, 0.2358], ["O", 0.6663, 0.0324, 0.4157], ["La", 0.8171, 0.3073, 0.4152], ["O", 0.3079, 0.0545, 0.3684], ["O", 0.1647, 0.3823, 0.8789], ["La", 0.6416, 0.7187, 0.5614], ["O", 0.3859, 0.1497, 0.667], ["Sc", 0.3127, 0.3837, 0.5379], ["La", 0.814, 0.9467, 0.422], ["O", 0.8154, 0.4684, 0.8302], ["Sc", 0.4973, 0.5721, 0.4316], ["O", 0.9793, 0.207, 0.4049], ["Sc", 0.6446, 0.1211, 0.2786], ["O", 0.3385, 0.5545, 0.7713], ["Sc", 0.4824, 0.0105, 0.3863], ["O", 0.969, 0.498, 0.7287], ["O", 0.4726, 0.161, 0.7921], ["O", 0.5869, 0.2143, 0.2219], ["O", 0.3391, 0.9614, 0.5535], ["O", 0.4991, 0.3923, 0.4057], ["O", 0.5048, 0.1322, 0.458], ["O", 0.6878, 0.0864, 0.7242], ["O", 0.493, 0.9279, 0.3078], ["La", 0.9337, 0.1276, 0.5798], ["Sc", 0.5306, 0.3253, 0.4829], ["La", 0.2076, 0.4321, 0.6692], ["O", 0.922, 0.7253, 0.7426], ["Sc", 0.3029, 0.8001, 0.6102], ["Sc", 0.4587, 0.2637, 0.343], ["Sc", 0.7937, 0.5144, 0.7525], ["O", 0.4823, 0.8731, 0.8094], ["O", 0.427, 0.9196, 0.6864], ["La", 0.0867, 0.6643, 0.3664], ["O", 0.8474, 0.2074, 0.2788], ["Sc", 0.0491, 0.4689, 0.5306], ["O", 0.6876, 0.3315, 0.7044], ["Sc", 0.6244, 0.9453, 0.6573], ["La", 0.5251, 0.4046, 0.6648], ["O", 0.5504, 0.2935, 0.5728], ["Sc", 0.4141, 0.7167, 0.3059], ["Sc", 0.8318, 0.6309, 0.4532], ["O", 0.0226, 0.7983, 0.4256], ["O", 0.7816, 0.9016, 0.6358], ["O", 0.1963, 0.7272, 0.787], ["O", 0.8474, 0.5342, 0.3798], ["Sc", 0.3466, 0.1305, 0.5845], ["Sc", 0.9437, 0.8738, 0.8053], ["O", 0.0073, 0.754, 0.2932], ["O", 0.3301, 0.1433, 0.8896], ["O", 0.6064, 0.2043, 0.3452], ["La", 0.2402, 0.2504, 0.8181], ["O", 0.2452, 0.5783, 0.2604], ["Sc", 0.5204, 0.123, 0.716], ["O", 0.1317, 0.3665, 0.5677], ["O", 0.1577, 0.1227, 0.6003], ["O", 0.9355, 0.9884, 0.3278], ["La", 0.7302, 0.001, 0.8066], ["Sc", 0.0953, 0.7042, 0.7146], ["H", 0.6399, 0.3148, 0.2293], ["H", 0.4169, 0.1847, 0.2381], ["H", 0.0275, 0.2113, 0.2095], ["H", 0.9519, 0.6012, 0.2397], ["H", 0.9786, 0.0725, 0.8943], ["H", 0.269, 0.1251, 0.9211], ["H", 0.6283, 0.0761, 0.9159], ["H", 0.2552, 0.4501, 0.8937]]}, "definitions": "The barrier for holes is the channel's valence edge less the insulator's, and that for electrons is the insulator's conduction edge less the channel's. By our own rule, the glass's valence edge passes over one filled level for every 20 anions, which in oxides usually puts it 0.2 to 0.7 eV under the highest, and with nitrogen can put it further. Its conduction edge passes over up to as many empty levels that are spread over fewer than ten atoms.", "run_times": ["r²SCAN and HSE06 on the channel in our DFT code, 2 runs (3 to 12 atoms): 8 to 30 s each on 16 vCPUs (AMD EPYC, Intel Xeon).", "melt, quench and vibrations of the glass with PET-MAD, 6 runs (100 atoms): 1,692 to 2,012 s each on 4 vCPUs (AMD EPYC).", "r²SCAN relaxation of the glass in our DFT code, 6 runs (100 atoms): 200 to 399 s each on 16 vCPUs (AMD EPYC, Intel Xeon).", "levels of the glass in our DFT code, once with HSE06 and twice with dielectric-dependent PBE0, 6 runs (100 atoms): 235 to 506 s each on 16 vCPUs (AMD EPYC, Intel Xeon).", "melt and quench of the film with PET-MAD, 16 runs (122 atoms): 839 to 2,504 s each on 4 vCPUs (AMD EPYC, Intel Xeon).", "relaxation of the sheet on the film with PET-MAD and D3, 16 runs (158 atoms): 248 to 758 s each on 4 vCPUs (AMD EPYC, Intel Xeon).", "r²SCAN+rVV10 relaxation of the stack in our DFT code, 15 runs (158 atoms): 78 to 184 s each on 16 vCPUs (AMD EPYC, Intel Xeon).", "r²SCAN+rVV10 relaxation of the stack in our DFT code, with no result as it stopped with an error, 2 runs: 358 to 585 s each on 16 vCPUs (AMD EPYC)."]}